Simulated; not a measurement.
{"formula": "Y2Br2Cl", "space_group": "C2/m", "property": "relaxed structure and formation energy", "method": {"name": "r²SCAN+rVV10", "program": "dft"}, "notes": ["The hull is built from a list of measured and predicted phases of these elements, in the same method. Most of those were relaxed by a learned potential and then loosely by DFT, which in a few left the potential's cell as it was.", "In our tests the cohesive energies of 22 transition metals missed by 0.4 eV per atom on average, and a compound carries its elements' errors in proportion.", "A label such as Y1 counts that element's sites, in the structure's order.", "The formation energy is relative to hcp Y (ferromagnetic in r²SCAN+rVV10, unlike the real metal; the moments lower that metal by about 40 meV per Y atom), solid Br₂ and Cl₂ molecules.", "Our list of phases has no other structure of this formula, so none was compared."], "caution": "Some of these results are doubtful; see the notes after them.", "structure": {"cell": {"a": 15.472, "b": 3.896, "c": 10.313, "beta": 117.35}, "sites": [["Y", "4i", 0.0887, 0, 0.4524], ["Y", "4i", 0.3655, 0, 0.2137], ["Br", "4i", 0.1557, 0, 0.0154], ["Br", "4i", 0.4461, 0, 0.772], ["Cl", "4i", 0.2767, 0, 0.3889]], "relaxed_in": "r²SCAN+rVV10", "before_relaxation": {"source": "a calculated one from the Open Quantum Materials Database", "space_group": "C2/m", "cell": {"a": 17.09, "b": 3.888, "c": 10.853, "beta": 121.46}, "sites": [["Y", "4i", 0.0792, 0, 0.4578], ["Y", "4i", 0.3659, 0, 0.2148], ["Br", "4i", 0.1631, 0, 0.0131], ["Br", "4i", 0.457, 0, 0.7638], ["Cl", "4i", 0.2901, 0, 0.3842]]}}, "values": {"formation_energy_eV_per_atom": -1.932, "energy_above_hull_meV_per_atom": 0, "cohesive_energy_eV_per_atom": 4.52, "band_gap_eV": 0.85, "gap_is_direct": false, "least_direct_gap_eV": 0.97, "density_g_per_cm3": 4.49, "volume_Å3_per_atom": 27.61, "magnetic_order": "none", "dimensions_of_bonding": 3, "is_polar": false, "nearest_neighbours_Å": {"Y–Cl": 2.73, "Y–Br": 2.85}, "neighbours": {"Y1": "3 Cl (2 at 2.77 and 1 at 3.26 Å), 2 Br at 2.88 Å and 1 Y at 3.31 Å", "Y2": "1 Cl at 2.73 Å and 4 Br (1 at 2.85, 1 at 2.94 and 2 at 2.96 Å)", "Br1": "3 Y (1 at 2.94 and 2 at 2.96 Å)", "Br2": "3 Y (1 at 2.85 and 2 at 2.88 Å)", "Cl": "4 Y (1 at 2.73, 2 at 2.77 and 1 at 3.26 Å)"}, "lowest_mixture_of_other_formulas": [{"formula": "Y2Br3", "space_group": "C2/m", "share_of_atoms": 0.5, "formation_energy_eV_per_atom": -1.764, "structure_is_from": "the Materials Project"}, {"formula": "Y2BrCl2", "space_group": "C2/m", "share_of_atoms": 0.5, "formation_energy_eV_per_atom": -2.092, "structure_is_from": "OQMD"}], "energy_above_that_mixture_meV_per_atom": -4}, "notes_on_the_results": {"notes": ["DFT reaches this structure both by itself and after a learned potential has taken the relaxation's first steps. No distortion of lower symmetry was looked for, except any that an order of spins or orbitals brings, so the crystal may be unstable against one.", "Through its 2 Br and 3 Cl, Y1 shares edges with 4 Y, and corners with 5 Y (Y–Cl/Br–Y 81 to 154°). Through its 4 Br and 1 Cl, Y2 shares edges with 2 Y, and corners with 7 Y (Y–Cl/Br–Y 81 to 154°).", "The crystal's strongest bonds, judged by their lengths, formed layers before its relaxation, and now form a three-dimensional network. A bond that joins them, Y–Cl, has shortened from 4.08 to 3.26 Å.", "No moments survive from a start with parallel spins.", "The band gap is indirect, from a point near k = (0, 0.3, 0) to a point near k = (1, 0.41, 0). The least direct gap lies at a point near k = (0, 0.36, 0). Here k is in the reciprocal axes of the conventional cell.", "At its size, the gap in r²SCAN+rVV10 is typically 20 to 40% too narrow, by our tests, and can be under half the real one."], "on_the_method": {"known_error": "On compounds with a large volume per atom in our tests, it missed measured formation enthalpies by 0.06 eV per atom and volumes by 1.7% on average. Its competing phases and elements may have used any of our builds. Put on one zero, their energies agreed within 0.13 meV per atom in nine of ten, but about one magnetic run in fifty ended in another state."}}, "run_times": {"relaxation_and_ground_state": ["The learned potential PET-MAD, first guess at the structure, which DFT may not use (10 atoms): 13 s on 4 vCPUs (AMD EPYC).", "r²SCAN+rVV10 single point, 2 runs (10 atoms, 36 k-points, spin-polarised): 19 to 24 s each on 4 vCPUs.", "r²SCAN+rVV10 single point, 3 runs (10 atoms): from 7 s (160 k-points) to 9 s (144 k-points) on 16 vCPUs (AMD EPYC), summing to 23 s.", "r²SCAN+rVV10 relaxation, 3 runs (10 atoms): from 6 s (36 k-points, 2 steps) to 10 s (81 k-points, 7 steps) on 16 vCPUs (AMD EPYC), summing to 24 s.", "r²SCAN+rVV10 single point with band energies, 2 runs (10 atoms, 96 k-points): 7 s (bands at 42 k-points) and 8 s (bands at 142 k-points) on 16 vCPUs (AMD EPYC).", "Together these used 20 vCPU-minutes."]}}